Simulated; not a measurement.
{"formula": "NpVI6", "space_group": "P-31m", "property": "effective masses", "method": {"name": "r²SCAN+U+rVV10 without spin–orbit coupling or phonons, as the bare bands' conductivity masses, averaged over each edge's carriers at 300 K", "program": "The DFT code and BoltzTraP2 26.3.1"}, "notes": ["A carrier's mass is the harmonic mean over directions.", "The distance to the next band is the least at one k-point, among the states within 0.1 eV of the edge.", "The masses are averaged over magnetic domains.", "The moments are held in their order, which a real crystal may have lost at 300 K. Another order, even of nearly the same energy, can halve or double a heavy mass.", "These masses can depend strongly on the U, and with the same U two codes differed by a quarter in one of our tests. Real carriers in such a crystal may hop as small polarons, which are left out.", "In reality an actinide's 5f bands are much changed by spin–orbit coupling and by correlation, which are left out, so the figures for any edge that is made of them are only a rough guide.", "The remaining notes are on the crystal's structure and ground state.", "A partly filled 5f shell has several states in r²SCAN, and a calculation can end in one that is up to 0.1 eV per atom above the lowest, with another gap and another ranking of the magnetic orders. An order of the 5f electrons can distort a crystal far more here than it really does: in our tests it strained a cubic one by 3.5%.", "The ground state's moments on neptunium are the spins alone, without the orbital moments that spin–orbit coupling brings. The real moments on neptunium, and their order, may be quite different, or they may vanish.", "r²SCAN puts the filled 5f levels of neptunium too high and the empty ones too low, so the real gap may be much wider than r²SCAN's, as it was by 1.5 to 2 eV in our tests of three dioxides.", "r²SCAN+U+rVV10 can choose the wrong magnetic order, or give one to a crystal that really has none."], "caution": "Some of these results are doubtful; see the notes after them.", "structure": {"cell": {"a": 7.25, "c": 7.058}, "sites": [["Np", "1a", 0, 0, 0], ["V", "1b", 0, 0, 0.5], ["I", "6k", 0.3218, 0, 0.2661]], "relaxed_in": "r²SCAN+U+rVV10 (U = 1 eV on V)", "starting_structure": "a calculated one from the Alexandria database"}, "values": {"electron_mass_mₑ": 5.5, "electron_masses_by_direction_mₑ": {"in the ab plane": 29, "along c": 2.1}, "electron_density_of_states_mass_mₑ": 5.6, "effective_density_of_conduction_states_at_300_K_per_cm3": 3.3e+20, "distance_to_the_next_conduction_band_of_its_spin_eV": 0.15, "hole_mass_mₑ": 6.3, "hole_masses_by_direction_mₑ": {"in the ab plane": 7.2, "along c": 5.0}, "hole_density_of_states_mass_mₑ": 7.0, "effective_density_of_valence_states_at_300_K_per_cm3": 4.6e+20, "distance_to_the_next_valence_band_of_its_spin_eV": 0.0}, "ground_state": {"method": "r²SCAN+U+rVV10", "program": "dft", "energy_above_hull_meV_per_atom": null, "magnetic_order": "antiferromagnetic", "kind_of_order_is_decided_in_this_method": false}, "notes_on_the_results": {"notes": ["The gap of these bands, 0.95 eV, is well under HSE06's, 1.74, so their edges may be other states than the real ones, or have other shapes.", "The magnetic cell is twice as large as the crystal's primitive cell. That folds the bands, so the next band can be the same one, brought from another wavevector.", "The remaining notes are on the crystal's structure and ground state.", "The crystal's relaxation began in space group C2/m with 8 atoms in the primitive cell, and ended within 0.03 Å of the higher symmetry of space group P-31m.", "A run with spin–orbit coupling can settle in several states, so it was started both afresh and from the saved density of a run without the coupling. The start from the density gives the values with the coupling, since it ended 123 meV per Np atom below the fresh start, which had a gap of 0.87 eV. These starts can't rule out a still lower state. Each run that read the density was on the DFT code, and its time includes a repeat of the run that saved it."], "on_the_method": {"known_error": "We have no test on magnets or on bands as narrow as its electrons' and holes', whose masses depend strongly on the functional and the U, and whose real carriers often hop as small polarons."}}, "run_times": {"this_property": ["r²SCAN+U+rVV10 single point with band energies, 5 runs (16 atoms, 72 k-points, spin-polarised): from 1.7 min (bands at 32 k-points) to 11 min (bands at 320 k-points) on 16 vCPUs, summing to 22 min.", "BoltzTraP2, band interpolation and Boltzmann transport (16 atoms, 20 bands, 353 irreducible k-points): 6 s on 4 vCPUs (AMD EPYC).", "Together these used 5.9 vCPU-hours."]}}